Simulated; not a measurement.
{"formula": "Mg3AuZn2", "space_group": "P4/mmm", "property": "orbital make-up of the electronic states", "method": {"name": "r²SCAN, with Löwdin's projections of the states", "program": "our DFT code", "known_error": "In our tests on 61 crystals, our DFT code and VASP agreed within 0.05 eV on a centre and 1 point on a share nine times in ten, but another choice of orbitals often changes a share by 10 to 60% of itself, and typically moves a centre by 0.1 eV, or by 0.3 for an early metal's d and 0.7 for a metal's p."}, "notes": ["Our DFT code projects the states on free atoms' orbitals, made orthogonal by Löwdin's method, and our own script averages over energy, so counts and shares are approximate.", "A shell's centre is the mean energy of the middle 80% of its filled states, over all its element's atoms, and its marks are the means around their 10% and 90% points. Its count includes its share of the bonds, so a formally empty shell has one too.", "In our tests against measurement (in arXiv:1505.05245 and arXiv:2007.11150), r²SCAN put the d states of Zn and Cd 1.6 to 3.2 eV too high.", "Energies are from the Fermi level, and states are counted down to −12 eV, or −17 for Zn 3d. A shell may have gaps between its marks, so its centre is a mean and needn't be a level. Weight in a distant band can pull a mark far out, and the centre too.", "Densities of states are of both spins, and are converged to about 5%, except beside narrow peaks and in dips. Those at the Fermi level are averaged over about 0.1 eV, so beside a steep edge they take in its tail.", "These states are calculated without spin–orbit coupling, which would split Au 5d."], "caution": "Some of these results are doubtful; see the notes after them.", "values": {"filled_shells": {"Au 5d": {"electrons_per_atom": 9.8, "centre_eV": -5.26, "lower_mark_eV": -6.2, "upper_mark_eV": -4.2}, "Zn 3d": {"electrons_per_atom": 10.0, "centre_eV": -7.69, "lower_mark_eV": -7.9, "upper_mark_eV": -7.5}}, "states_at_the_fermi_level_per_eV_per_atom": 0.29, "mean_states_per_eV_per_atom_in_ranges_from_the_fermi_level": {"−1.5 to 0 eV": 0.29, "−0.3 to 0 eV": 0.28, "0 to 0.3 eV": 0.29, "0 to 1.5 eV": 0.29}, "shares_at_the_fermi_level_percent": {"Au 5d": 2, "the rest": 97}, "states_at_the_fermi_level_per_eV_per_atom_of_its_element": {"Au 5d": 0.043, "Zn 3d": 0.004}}, "structure": {"cell": {"a": 3.341, "c": 9.355}, "sites": [["Mg", "1a", 0, 0, 0], ["Mg", "2g", 0, 0, 0.3364], ["Au", "1d", 0.5, 0.5, 0.5], ["Zn", "2h", 0.5, 0.5, 0.167]], "relaxed_in": "r²SCAN", "starting_structure": "a calculated one from the Alexandria database"}, "ground_state": {"method": "r²SCAN", "program": "our DFT code", "energy_above_hull_meV_per_atom": 81, "magnetic_order": "none"}, "notes_on_the_results": {"notes": ["Within 1.5 eV of the Fermi level the density of states, per eV and atom and averaged over about 0.1 eV, is highest (0.32) at +1.45 eV. Within 1.5 eV of the Fermi level it is lowest (0.26) at +0.40 eV.", "The rest of the states lies in shells that aren't named, such as most elements' outer s, or in no orbital, as between the atoms. At the Fermi level it is so large that the named shells are a poor description. Most metals' empty p shells aren't projected on, so their neighbours' counts and shares take in part of that weight."]}, "run_times": {"this_property": ["Our DFT code, r²SCAN single point with density of states (6 atoms, 484 k-points, 2,800-point k-mesh for the density of states): 16 s on 4 vCPUs (AMD EPYC)."]}}